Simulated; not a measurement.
{"formula": "Pd3Zn5", "space_group": "Cmmm", "property": "Bader charges", "method": {"name": "r²SCAN, with Bader's analysis of the density", "program": "our DFT code", "known_error": "In our tests on over 100 crystals, our DFT code's and VASP's mean charges of an element differed by 0.01 e in the median, and by about 0.3 e at most, in perchlorates, where our DFT code's match a calculation with all the electrons."}, "notes": ["Sites are numbered by element in the order of the structure's list, and are given only where an element's atoms differ by 0.05 e or more.", "A Bader charge is not an oxidation state: in a salt it's usually smaller, and in an alloy it also counts how the atoms share the space.", "Our own script averages the atoms' charges, and gives any maximum of the density on a bond between two like atoms of a non-metal or metalloid to those atoms.", "Electrons between the atoms, as in an electride, count as an atom's unless the density has a maximum there."], "caution": "The crystal's structure or ground state is in some doubt; see the notes after the results.", "structure": {"cell": {"a": 7.423, "b": 7.535, "c": 4.006}, "sites": [["Pd", "2a", 0, 0, 0], ["Pd", "4h", 0.2833, 0, 0.5], ["Zn", "2b", 0.5, 0, 0], ["Zn", "4e", 0.25, 0.25, 0], ["Zn", "4j", 0, 0.2211, 0.5]], "relaxed_in": "r²SCAN", "starting_structure": "a calculated one from the Alexandria database"}, "values": {"mean_charges_e": {"Pd": -0.55, "Zn": 0.33}, "charges_of_unlike_sites_e": {"Zn1": 0.28, "Zn2": 0.32, "Zn3": 0.37}, "mean_basin_volumes_Å3": {"Pd": 17.1, "Zn": 12.1}}, "ground_state": {"method": "r²SCAN", "program": "our DFT code", "energy_above_hull_meV_per_atom": 18, "magnetic_order": "none"}, "notes_on_the_results": {"notes": ["The remaining notes are on the crystal's structure and ground state.", "Learned potentials relaxed some other structures of this formula and put them higher, and DFT didn't calculate them, so one may still be lower."]}, "run_times": {"this_property": ["Our DFT code, r²SCAN single point with Bader charges (8 atoms, 800 k-points): 34 s on 4 vCPUs (AMD EPYC)."]}}